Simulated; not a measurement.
{"formula": "InS", "space_group": "Pnnm", "property": "Seebeck coefficient against doping and temperature", "of": {"carriers": "holes"}, "method": {"name": "Boltzmann equation at a constant relaxation time, on r²SCAN's bands with spin–orbit coupling", "program": "The DFT code and BoltzTraP2 26.3.1", "known_error": "In our only tests with gaps over 1 eV in r²SCAN, on three oxides and TiCoSb, whose gaps reach 2.2 eV, it fell short of all 14 measured coefficients, typically by a third. Our checks add no k-points between the lines that a note describes, so a value can occasionally be off by several times what they show, above all where many bands cross near an edge, as in a supercell."}, "notes": ["Each mass is that of one parabolic band with as many holes and the same conductivity or Seebeck coefficient.", "The values without an axis are for grains of all orientations side by side.", "While one sign of carrier conducts, the coefficient depends on how the relaxation time changes with energy, and not on its length. The second set of values has scattering in proportion to the density of states, which in doped crystals missed measurements by more, nearly always falling short, and sometimes had the wrong sign.", "The highest power factor is sought among the dopings of 10¹⁷ to 10²¹ per cm³ that give the coefficient the carriers' own sign, and leave the Fermi level within 0.5 eV of the gap.", "Doping only moves the Fermi level in the static crystal's bands, which is crude at 10²¹ per cm³. Phonon drag and polarons are left out, and whether the crystal can be so doped or so heated isn't calculated.", "The remaining notes are on the crystal's structure and ground state.", "The gap in r²SCAN is typically 20 to 30% too narrow, by our tests."], "structure": {"cell": {"a": 4.706, "b": 10.657, "c": 3.964}, "sites": [["In", "4g", 0.124, 0.1194, 0], ["S", "4g", 0.042, 0.6552, 0]], "relaxed_in": "r²SCAN", "starting_structure": "a calculated one from the Materials Project"}, "values": {"net_doping_per_cm3": [1e+18, 1e+19, 1e+20, 1e+21], "seebeck_coefficient_microvolt_per_K": {"300 K": [497, 302, 128, 36], "600 K": [596, 399, 211, 82], "900 K": [662, 464, 272, 120]}, "seebeck_coefficient_with_scattering_by_density_of_states_microvolt_per_K": {"300 K": [446, 251, 84, -19], "600 K": [532, 335, 147, 3], "900 K": [586, 388, 195, 32]}, "seebeck_coefficient_by_axis_microvolt_per_K": {"a": {"300 K": [493, 297, 125, 22], "600 K": [586, 389, 200, 57], "900 K": [644, 446, 252, 92]}, "b": {"300 K": [null, null, 134, null], "600 K": [606, 409, 222, 110], "900 K": [685, 488, 297, 154]}, "c": {"300 K": [501, 306, 132, 52], "600 K": [606, 408, 222, 96], "900 K": [676, 479, 287, 132]}}, "conductivity_over_relaxation_time_1e18_per_ohm_m_s": {"300 K": [0.045, 0.45, 4.2, 29], "600 K": [0.04, 0.4, 3.8, 27], "900 K": [0.033, 0.33, 3.2, 24]}, "conductivity_over_relaxation_time_by_axis_1e18_per_ohm_m_s": {"a": {"300 K": [0.074, 0.73, 6.7, 39], "600 K": [0.062, 0.61, 5.8, 34], "900 K": [0.049, 0.48, 4.6, 30]}, "b": {"300 K": [null, null, 2.3, 17], "600 K": [0.022, 0.22, 2.1, 17], "900 K": [0.02, 0.19, 1.9, 17]}, "c": {"300 K": [0.039, 0.39, 3.7, 31], "600 K": [0.036, 0.36, 3.5, 29], "900 K": [0.032, 0.32, 3.1, 26]}}, "undoped_seebeck_coefficient_microvolt_per_K": {"900 K": -303}, "undoped_seebeck_coefficient_with_scattering_by_density_of_states_microvolt_per_K": {"900 K": -624}, "undoped_seebeck_coefficient_by_axis_microvolt_per_K": {"a": {"900 K": null}, "b": {"900 K": -735}, "c": {"900 K": -249}}, "undoped_conductivity_over_relaxation_time_1e18_per_ohm_m_s": {"900 K": 0.00011}, "undoped_conductivity_over_relaxation_time_by_axis_1e18_per_ohm_m_s": {"a": {"900 K": 0.0001}, "b": {"900 K": 0.00014}, "c": {"900 K": 0.0001}}, "undoped_carriers_of_each_sign_per_cm3": {"900 K": 1200000000000000.0}, "fermi_level_below_the_valence_band_top_eV": {"300 K": [-0.09, -0.02, 0.06, 0.27], "600 K": [-0.23, -0.11, 0.03, 0.24], "900 K": [-0.41, -0.23, -0.04, 0.21]}, "conductivity_mass_in_electron_masses": {"300 K": [0.62, 0.62, 0.66, 0.98], "600 K": [0.71, 0.71, 0.75, 1.1], "900 K": [0.85, 0.85, 0.88, 1.2]}, "seebeck_mass_in_electron_masses": {"300 K": [1.0, 1.0, 1.1, 1.2], "600 K": [1.1, 1.1, 1.1, 1.4], "900 K": [1.2, 1.2, 1.3, 1.5]}, "highest_power_factor_over_relaxation_time_1e10_W_per_m_K2_s": {"300 K": 7.0, "600 K": 19, "900 K": 35}, "doping_at_that_power_factor_per_cm3": {"300 K": 9e+19, "600 K": 3e+20, "900 K": 8e+20}, "seebeck_coefficient_at_that_power_factor_microvolt_per_K": {"300 K": 136, "600 K": 134, "900 K": 134}, "gap_of_these_bands_eV": 1.79}, "ground_state": {"method": "r²SCAN", "program": "dft", "energy_above_hull_meV_per_atom": 0, "magnetic_order": "none"}, "notes_on_the_results": {"notes": ["The bands have a gap of 1.79 eV, against a gap of 1.79 eV without spin–orbit coupling.", "Within 0.3 eV of their top, the valence bands have maxima at a point near k = (0.35, 0, 0) (2 valleys). Here k is in the reciprocal axes of the conventional cell. Valleys with a barrier of under 15 meV between them count as one. Where two bands cross, the interpolation can make the crossing look like a valley.", "The sums count the calculated bands' states within 1.2 eV of the band edges, with BoltzTraP2's limit on the Fermi function's argument (fd._FD_XMAX) set to 60. For the second set, our script finds the mean squared velocity at each energy in bins of 0.005 meV, on up to eight randomly shifted k-meshes.", "BoltzTraP2 interpolated the bands from 1,115 k-points that symmetry leaves distinct, and misses further points near the edges by about 2 meV. The crystal's lattice planes lie up to 10.7 Å apart, so each k-point near a band edge was put on a line of 12 across the zone, at right angles to those planes. As a check, the sums were repeated with lines of half as many, and with a Fourier series that is smoother from one line to the next, each time with other random shifts. That changes the given tables of Seebeck coefficients and conductivities by 4% or less, with a coefficient's size taken as at least 86 μV/K and at most 500. Any that it changes by over 5%, or doesn't give, is null, as is an axis's coefficient wherever its conductivity is. So is any mass or power factor that rests on one, or itself changes by over 10%, or whose best doping isn't settled.", "The undoped values hang on the gap, and the coefficient above all on the assumption that electrons and holes have the same relaxation time. At 900 K they hold only for a perfect crystal, since a real one's defects can outnumber so few carriers. At 300 and 600 K so few carriers cross the gap that they aren't given.", "The remaining notes are on the crystal's structure and ground state.", "The crystal's relaxation began in space group P2_1/c with 8 atoms in the primitive cell, and ended within 0.03 Å of the higher symmetry of space group Pnnm."]}, "run_times": {"this_property": ["r²SCAN+SOC single point with band energies, 4 runs (8 atoms, 48 k-points): from 8 s (bands at 46 k-points) to 22 s (bands at 151 k-points) on 16 vCPUs (AMD EPYC), summing to 60 s.", "r²SCAN+SOC single point with band energies, 4 runs (8 atoms, 48 k-points): from 72 s to 3.5 min (both of those: bands at 188 k-points) on 4 vCPUs (Intel Xeon), summing to 8.7 min.", "BoltzTraP2, band interpolation and Boltzmann transport, 3 runs (8 atoms, 7 bands): from 21 s to 42 s (both of those: 1,115 irreducible k-points) on 4 vCPUs (AMD EPYC), summing to 93 s.", "BoltzTraP2, band interpolation and search for valleys (8 atoms, 7 bands, 370 irreducible k-points): 10 s on 4 vCPUs (Intel Xeon).", "Together these used 58 vCPU-minutes."]}}